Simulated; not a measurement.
{"formula": "NaCuCdS2", "space_group": "P3m1", "property": "electric field gradients and quadrupole couplings", "method": {"name": "r²SCAN", "program": "dft", "known_error": "In our tests on 74 crystals, 83 quadrupole couplings of various elements lay typically 10% from the measured ones, and within 25% four times in five, though small ones can be far off."}, "notes": ["The gradients are for atoms at rest. Vzz is the tensor's principal value of largest size. A coupling is the size of eQVzz/h, for the isotope's tabulated quadrupole moment Q (Stone, IAEA, INDC(NDS)-0833, 2021). A site's number counts its element's sites in the structure's order.", "The remaining notes are on the crystal's structure and ground state.", "r²SCAN puts Cu's and Ag's filled d levels too high, so such a compound's gap is typically 0.6 to 1.1 eV too narrow, and can close."], "structure": {"cell": {"a": 3.956, "c": 7.386}, "sites": [["Na", "1a", 0, 0, 0], ["Cu", "1b", "1/3", "2/3", 0.2802], ["Cd", "1c", "2/3", "1/3", 0.605], ["S", "1b", "1/3", "2/3", 0.7616], ["S", "1c", "2/3", "1/3", 0.2609]], "relaxed_in": "r²SCAN", "starting_structure": "a calculated one, made by putting other elements into a structure from the Materials Project or the Crystallography Open Database and relaxing it with the learned potential PET-OMat"}, "values": {"sites": {"Na": {"Vzz_1e21_V_per_m2": -0.169, "asymmetry": 0.0, "isotope": "23Na", "quadrupole_coupling_size_MHz": 0.425, "highest_NQR_line_MHz": 0.213}, "Cu": {"Vzz_1e21_V_per_m2": 11.8, "asymmetry": 0.0, "Vzz_axis": "along c", "isotope": "63Cu", "quadrupole_coupling_size_MHz": 62.8, "highest_NQR_line_MHz": 31.4}, "Cd": {"Vzz_1e21_V_per_m2": -3.24, "asymmetry": 0.0}, "S1": {"Vzz_1e21_V_per_m2": -1.12, "asymmetry": 0.0, "isotope": "33S", "quadrupole_coupling_size_MHz": 1.87, "highest_NQR_line_MHz": 0.937}, "S2": {"Vzz_1e21_V_per_m2": 1.91, "asymmetry": 0.0, "isotope": "33S", "quadrupole_coupling_size_MHz": 3.2, "highest_NQR_line_MHz": 1.6}}}, "ground_state": {"method": "r²SCAN", "program": "dft", "energy_above_hull_meV_per_atom": 12, "magnetic_order": "none"}, "notes_on_the_results": {"notes": ["By Löwdin's projections, Cu's d orbitals hold 9.84 electrons, and dxy + dx²−y² − (dxz + dyz)/2 − dz² is 0.00, with z along the axis of Vzz. These counts move charge from anions to cations, so they compare only between sites with like neighbours, and to about 0.03 electron. A positive imbalance makes Vzz more positive, but uneven p orbitals, which aren't counted, often outweigh it."]}, "run_times": {"this_property": ["r²SCAN single point with electric field gradients (5 atoms, 450 k-points): 18 s on 4 vCPUs (Intel Xeon).", "r²SCAN single point (5 atoms, 450 k-points): 16 s on 4 vCPUs (Intel Xeon).", "Together these used 2.3 vCPU-minutes."]}}